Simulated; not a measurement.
{"formula": "Ag4MgF6", "space_group": "P4/mnc", "property": "spin–orbit splittings at the band edges", "method": {"name": "r²SCAN with spin–orbit coupling", "program": "dft", "known_error": "In our tests on 11 semiconductors with no atom heavier than tellurium, r²SCAN's split-off energies were typically 5% under the measured ones (in Carrier and Wei, arXiv:cond-mat/0403409), while its gaps are usually too narrow, and its spin splittings have had only one test against measurement (Sakano et al., arXiv:1205.3005)."}, "notes": ["The bands, and so the gap, were made self-consistent with spin–orbit coupling, with no atom moved.", "The crystal has an inversion, which with time reversal keeps every level twofold, so no band's spins are split.", "The remaining notes are on the crystal's structure and ground state.", "r²SCAN puts Cu's and Ag's filled d levels too high, so such a compound's gap is typically 1 to 2 eV too narrow, and can close."], "values": {"r²SCAN_gap_without_the_coupling_eV": 1.26, "r²SCAN_gap_with_the_coupling_eV": 1.19, "valence_top_at": "Γ", "conduction_bottom_at": "Γ", "valence_spin_splitting_meV": 0, "valence_spin_splitting_coefficient_α_eV_Å": 0, "conduction_spin_splitting_meV": 0, "conduction_spin_splitting_coefficient_α_eV_Å": 0}, "structure": {"cell": {"a": 6.533, "c": 7.156}, "sites": [["Ag", "8g", 0.1512, 0.6512, 0.25], ["Mg", "2a", 0, 0, 0], ["F", "4e", 0, 0, 0.2719], ["F", "8h", 0.0978, 0.2887, 0]], "relaxed_in": "r²SCAN", "starting_structure": "a calculated one from the Alexandria database"}, "ground_state": {"method": "r²SCAN", "program": "dft", "energy_above_hull_meV_per_atom": 75, "magnetic_order": "none"}, "notes_on_the_results": {"notes": ["Without the coupling, neither edge is a threefold level that lies clear of the other bands, so no split-off energy is given."]}, "run_times": {"this_property": ["r²SCAN+SOC single point with band energies (22 atoms, 36 k-points, with a search for the band edges over many further k-points): 15 s on 16 vCPUs (AMD EPYC)."]}}